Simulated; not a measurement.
{"material": "amorphous SiO₂/largely crystalline HfO₂ with an oxide layer of 50% La and 50% U", "family": "dipole layers between amorphous silica and largely crystalline hafnia", "design": {"dopant": "U", "codopant": "La", "share": 50}, "added_cations_1e14_per_cm2": {"La": 3.63, "U": 3.63}, "method": "Learned potentials made this structure. NEP89 quenched the two films, and PET-MAD relaxed them, and then, with every mass set to 25 u, melted the middle of the stack at 5000 K, held it at 3200 K for 4.5 ps, cooled it to 1400 K in 9 ps and then to 100 K, and relaxed it. r²SCAN at 500 eV (PAW, Γ point, dipole correction) then relaxed it for up to 12 steps, towards 0.12 eV/Å. Atoms tagged 0 stayed where the potentials put them, and those tagged 2 moved as one body. The undoped stacks' and crystalline oxides' values were calculated beforehand in the DFT code, with the same PAW files. A threshold shift is the vacuum step of a blank, which is the same stack with a layer of HfO₂, less this stack's.", "check_against_measurements": "This method missed its check: for six elements, differences between mean shifts were 0.32 V off, where 0.25 was allowed and predicting no change gives 0.44. That supports a large change's direction, and not its size. The other quantities are unchecked. No measured shift was compared for U.", "limits": "There is no silicon channel, gate metal or fixed charge, and the layer was put at the interface by hand. The potentials have no explicit long-range electrostatics. PET-MAD's energies favour large dipoles more than r²SCAN's do, so it probably exaggerates differences between layers. The slab's free faces can set its gap. The melt's height is fixed by an assumed volume for each oxide, which the added thickness mostly repeats.", "note": "This is one small glass. Its step scatters from glass to glass by 0.6 to 1.2 V, depending on the layer, so only the mean of many is a prediction. A state's shares are as the DFT code divides it among the atoms, and another division would give other shares.", "zero_of_the_shifts": "The blank only adds HfO₂ to HfO₂, which should shift nothing, yet its vacuum step lies 0.26 ± 0.05 V from that of the stack with no layer, for an unknown cause. So the zero of these shifts is unsure by about that much, and those from the blank were mostly more negative than the measured ones.", "threshold_shift_of_all_cells_V": {"mean": -0.339, "standard_error": 0.064, "cells": 125, "mean_from_the_stack_with_no_layer": -0.081}, "r2SCAN": {"vacuum_step_hafnia_less_silica_eV": -0.132, "slab_gap_eV": 1.385, "highest_filled_state_shares": {"O": 0.95, "Si": 0.0, "Hf": 0.05, "U": 0.0, "La": 0.0}, "lowest_empty_state_shares": {"O": 0.11, "Si": 0.0, "Hf": 0.01, "U": 0.88, "La": 0.0}, "threshold_shift_V": -1.457, "largest_force_left_eV_per_angstrom": 0.233, "dopants": {"La": {"effective_coordination_number": 4.98, "oxygen_bond_angstrom": 2.395, "share_of_its_oxygens_on_Si": 0.24, "share_of_its_oxygens_on_Hf": 0.71}, "U": {"effective_coordination_number": 3.98, "oxygen_bond_angstrom": 2.008, "share_of_its_oxygens_on_Si": 0.0, "share_of_its_oxygens_on_Hf": 0.78}}, "Si_O_Si_bridges": 45, "oxygens_on_one_Si": 6, "O_O_bonds": 0}, "structure_from_the_learned_potentials": {"cell_angstrom": [10.5, 10.5, 30.0], "elements": "O Si O O Si O O O O O O O Si Si O O Si Si O O Si O O O O O O Si Si O Si Si O Si Si Si O Si O O O Si Si O O O O O Si Si O O Si Si O O O O O O Si O O O O Si O O O O Si O O O O Hf O O Hf O O O O O O O Hf O O O O O O Hf O O O O Hf O O O Hf Hf O O Hf Hf O O O O O O O O Hf O Hf O Hf Hf O Hf O Hf O Hf O Hf Hf O Hf O O Hf O Hf Hf O O Hf O Hf O U O O U O O La O O O O O U La O U O O O O La La O O O", "tags": "11101010001001110000010010011111101100010101111100010010000101001011001012222211221111222121212211221211112221111112122212222121211121212221121111111111111111111111111111", "positions_angstrom": [[0.942, 5.933, 11.695], [8.151, 3.696, 12.373], [0.219, 8.745, 12.481], [10.174, 3.996, 5.276], [4.652, 0.379, 11.203], [6.128, 1.006, 5.754], [5.595, 1.321, 10.241], [4.032, 7.667, 8.377], [0.287, 7.834, 7.592], [8.171, 8.088, 7.942], [5.167, 8.1, 13.891], [9.475, 1.37, 5.667], [5.433, 10.312, 6.648], [3.88, 4.455, 9.526], [9.836, 8.568, 9.938], [10.294, 0.521, 10.886], [9.619, 8.668, 8.342], [2.504, 10.096, 6.91], [2.319, 4.42, 5.655], [2.261, 8.677, 6.108], [0.765, 8.012, 6.048], [6.976, 6.887, 10.052], [1.303, 0.606, 6.537], [10.314, 9.224, 5.437], [7.178, 3.803, 13.616], [5.412, 8.695, 6.331], [7.575, 3.194, 5.578], [3.058, 2.684, 11.749], [4.705, 6.678, 13.327], [5.429, 4.837, 9.709], [0.397, 4.389, 11.424], [8.713, 0.943, 11.023], [10.338, 4.202, 9.895], [4.936, 7.294, 7.073], [6.359, 5.58, 10.796], [2.358, 6.642, 11.285], [6.409, 2.52, 7.88], [6.594, 1.3, 8.942], [6.242, 6.45, 7.52], [3.536, 3.091, 10.257], [8.523, 5.543, 8.5], [9.936, 9.443, 11.309], [10.264, 0.127, 6.321], [8.074, 1.231, 9.568], [5.112, 9.943, 16.108], [3.167, 6.964, 12.679], [5.59, 6.08, 12.105], [4.657, 5.547, 14.475], [9.132, 2.937, 5.985], [0.816, 5.0, 5.908], [6.099, 10.469, 8.131], [2.259, 7.985, 10.39], [6.217, 2.586, 6.255], [9.75, 4.507, 8.374], [4.208, 4.755, 18.399], [9.269, 3.171, 7.589], [0.504, 5.069, 7.506], [4.152, 6.164, 6.197], [0.719, 6.55, 5.344], [4.357, 9.493, 10.383], [3.755, 4.588, 6.427], [5.337, 0.104, 12.616], [2.544, 9.824, 8.502], [3.454, 4.271, 7.991], [8.456, 5.508, 18.545], [7.463, 6.754, 8.513], [1.533, 3.305, 11.855], [8.349, 9.967, 11.723], [3.888, 0.28, 6.507], [4.923, 3.544, 5.929], [3.322, 8.734, 9.408], [9.679, 10.195, 7.784], [4.182, 0.711, 21.07], [2.754, 2.38, 22.704], [0.029, 2.372, 22.898], [4.159, 7.622, 23.194], [2.787, 0.623, 24.655], [8.038, 0.624, 24.655], [1.773, 8.421, 17.55], [4.102, 4.004, 21.019], [0.022, 5.869, 22.903], [8.033, 4.123, 24.67], [3.906, 7.714, 21.119], [6.766, 4.284, 16.268], [8.61, 8.698, 14.993], [8.321, 2.474, 18.539], [9.406, 4.119, 23.194], [2.783, 4.121, 24.664], [0.348, 0.617, 24.714], [8.803, 7.427, 20.96], [2.746, 5.866, 22.707], [6.692, 1.107, 20.529], [7.996, 5.866, 22.708], [7.555, 2.48, 16.783], [8.005, 2.382, 22.708], [0.029, 9.367, 22.895], [6.138, 6.462, 20.021], [1.695, 0.645, 20.812], [1.496, 2.371, 24.286], [8.035, 7.62, 24.659], [1.143, 8.512, 15.444], [5.594, 7.626, 24.724], [5.332, 3.6, 14.445], [0.038, 10.441, 19.495], [0.41, 1.894, 19.099], [9.258, 4.114, 21.058], [4.159, 4.123, 23.194], [6.747, 2.375, 24.291], [5.275, 9.371, 22.902], [7.188, 8.187, 17.388], [9.381, 0.672, 21.073], [5.752, 1.937, 18.013], [0.212, 9.762, 17.484], [1.543, 4.305, 20.243], [3.204, 9.887, 18.055], [0.344, 7.62, 24.719], [7.336, 6.091, 17.011], [5.598, 0.623, 24.716], [9.41, 7.618, 23.191], [5.592, 4.123, 24.723], [7.945, 5.661, 20.564], [4.164, 0.625, 23.19], [2.783, 7.62, 24.661], [6.742, 5.872, 24.294], [5.28, 2.376, 22.901], [8.265, 2.367, 20.494], [5.272, 5.874, 22.908], [3.324, 9.486, 20.275], [2.753, 9.37, 22.706], [4.258, 5.962, 20.162], [4.971, 8.445, 17.499], [0.783, 6.534, 17.823], [1.495, 9.367, 24.286], [3.42, 2.113, 18.942], [8.005, 9.37, 22.707], [5.182, 2.362, 20.154], [0.341, 4.118, 24.72], [9.416, 0.619, 23.189], [6.745, 9.372, 24.288], [2.85, 0.916, 15.711], [9.129, 6.105, 16.063], [1.491, 5.867, 24.29], [3.359, 7.921, 16.277], [8.784, 9.454, 16.893], [7.512, 4.507, 11.128], [3.368, 5.415, 16.804], [3.063, 5.592, 10.313], [3.386, 7.142, 18.627], [1.782, 2.538, 20.512], [9.495, 3.42, 16.406], [5.904, 1.845, 15.332], [10.28, 7.296, 14.248], [6.702, 3.752, 20.416], [4.051, 3.184, 12.926], [2.039, 5.693, 15.515], [5.181, 9.229, 19.348], [8.671, 9.889, 18.898], [10.408, 4.844, 17.32], [3.117, 9.296, 14.446], [1.658, 4.01, 17.456], [4.16, 1.403, 16.947], [3.999, 3.436, 16.038], [5.364, 6.508, 16.906], [8.119, 0.626, 16.151], [1.412, 8.917, 19.626], [6.78, 10.098, 14.242], [7.197, 9.208, 20.487], [8.346, 2.113, 12.047], [3.185, 1.053, 11.62], [9.669, 4.308, 12.511]]}, "structure_after_r2SCAN": {"cell_angstrom": [10.5, 10.5, 30.0], "elements": "O Si O O Si O O O O O O O Si Si O O Si Si O O Si O O O O O O Si Si O Si Si O Si Si Si O Si O O O Si Si O O O O O Si Si O O Si Si O O O O O O Si O O O O Si O O O O Si O O O O Hf O O Hf O O O O O O O Hf O O O O O O Hf O O O O Hf O O O Hf Hf O O Hf Hf O O O O O O O O Hf O Hf O Hf Hf O Hf O Hf O Hf O Hf Hf O Hf O O Hf O Hf Hf O O Hf O Hf O U O O U O O La O O O O O U La O U O O O O La La O O O", "tags": "11101010001001110000010010011111101100010101111100010010000101001011001012222211221111222121212211221211112221111112122212222121211121212221121111111111111111111111111111", "positions_angstrom": [[0.853, 5.915, 11.617], [8.118, 3.664, 12.336], [0.336, 8.71, 12.454], [10.174, 3.996, 5.276], [4.578, 0.384, 11.116], [6.128, 1.006, 5.754], [5.525, 1.348, 10.18], [4.032, 7.667, 8.377], [0.287, 7.834, 7.592], [8.171, 8.088, 7.942], [4.987, 8.051, 13.808], [9.475, 1.37, 5.667], [5.433, 10.312, 6.648], [3.831, 4.411, 9.526], [9.842, 8.543, 9.936], [10.342, 0.487, 10.85], [9.619, 8.668, 8.342], [2.504, 10.096, 6.91], [2.319, 4.42, 5.655], [2.261, 8.677, 6.108], [0.765, 8.012, 6.048], [6.943, 6.858, 10.038], [1.303, 0.606, 6.537], [10.314, 9.224, 5.437], [7.096, 3.724, 13.536], [5.412, 8.695, 6.331], [7.575, 3.194, 5.578], [2.932, 2.612, 11.653], [4.588, 6.624, 13.23], [5.382, 4.759, 9.724], [0.327, 4.36, 11.412], [8.762, 0.904, 11.008], [10.291, 4.156, 9.887], [4.936, 7.294, 7.073], [6.327, 5.54, 10.764], [2.264, 6.619, 11.196], [6.409, 2.52, 7.88], [6.594, 1.3, 8.942], [6.242, 6.45, 7.52], [3.377, 3.036, 10.162], [8.523, 5.543, 8.5], [10.004, 9.415, 11.31], [10.264, 0.127, 6.321], [8.061, 1.18, 9.578], [4.84, 9.859, 15.904], [3.074, 6.937, 12.576], [5.554, 6.072, 12.056], [4.522, 5.455, 14.327], [9.132, 2.937, 5.985], [0.816, 5.0, 5.908], [6.099, 10.469, 8.131], [2.192, 7.962, 10.31], [6.217, 2.586, 6.255], [9.75, 4.507, 8.374], [3.605, 4.66, 18.058], [9.269, 3.171, 7.589], [0.504, 5.069, 7.506], [4.152, 6.164, 6.197], [0.719, 6.55, 5.344], [4.34, 9.452, 10.364], [3.755, 4.588, 6.427], [5.265, 0.149, 12.518], [2.544, 9.824, 8.502], [3.454, 4.271, 7.991], [8.255, 5.34, 18.317], [7.463, 6.754, 8.513], [1.425, 3.25, 11.841], [8.418, 9.937, 11.73], [3.888, 0.28, 6.507], [4.923, 3.544, 5.929], [3.298, 8.714, 9.388], [9.679, 10.195, 7.784], [3.941, 0.526, 20.746], [2.475, 2.184, 22.389], [-0.251, 2.176, 22.584], [3.879, 7.425, 22.879], [2.507, 0.427, 24.34], [7.759, 0.427, 24.34], [1.507, 8.237, 17.314], [3.736, 3.785, 20.655], [-0.257, 5.672, 22.588], [7.753, 3.926, 24.355], [3.671, 7.522, 20.82], [6.482, 4.133, 16.084], [8.428, 8.451, 14.734], [8.087, 2.514, 18.269], [9.126, 3.922, 22.88], [2.503, 3.924, 24.35], [0.068, 0.421, 24.399], [8.485, 7.217, 20.645], [2.466, 5.67, 22.392], [6.494, 0.918, 20.167], [7.716, 5.67, 22.394], [7.341, 2.325, 16.509], [7.726, 2.186, 22.394], [-0.25, 9.17, 22.58], [5.822, 6.182, 19.604], [1.494, 0.524, 20.414], [1.217, 2.175, 23.972], [7.756, 7.423, 24.345], [0.838, 8.344, 15.264], [5.314, 7.43, 24.409], [5.21, 3.509, 14.31], [-0.179, 10.301, 19.207], [0.07, 1.85, 18.873], [8.994, 3.955, 20.746], [3.879, 3.926, 22.879], [6.468, 2.178, 23.976], [4.995, 9.175, 22.587], [6.935, 8.033, 17.046], [9.119, 0.465, 20.754], [5.503, 1.741, 17.764], [0.034, 9.704, 17.22], [1.202, 4.169, 19.611], [2.926, 9.762, 17.771], [0.064, 7.424, 24.404], [7.062, 5.954, 16.808], [5.319, 0.426, 24.402], [9.131, 7.421, 22.876], [5.312, 3.926, 24.408], [7.609, 5.457, 20.321], [3.885, 0.428, 22.875], [2.504, 7.423, 24.347], [6.463, 5.675, 23.979], [5.0, 2.179, 22.586], [8.053, 2.187, 20.215], [4.992, 5.678, 22.593], [3.066, 9.292, 19.973], [2.473, 9.174, 22.391], [3.916, 5.798, 19.819], [4.709, 8.283, 17.233], [0.744, 6.226, 17.366], [1.216, 9.171, 23.972], [3.14, 1.976, 18.608], [7.725, 9.174, 22.392], [4.966, 2.137, 19.864], [0.062, 3.922, 24.406], [9.136, 0.422, 22.874], [6.466, 9.175, 23.974], [2.609, 0.78, 15.351], [8.891, 5.858, 15.916], [1.212, 5.67, 23.976], [3.083, 7.759, 15.989], [8.641, 9.261, 16.611], [7.497, 4.488, 11.09], [2.992, 5.33, 16.386], [3.012, 5.561, 10.28], [3.133, 7.139, 18.384], [1.598, 2.446, 20.134], [9.175, 3.229, 16.09], [5.71, 1.711, 15.125], [10.079, 6.99, 14.086], [6.423, 3.542, 20.203], [3.971, 3.12, 12.767], [1.898, 5.581, 14.926], [4.931, 9.066, 19.061], [8.491, 9.637, 18.601], [10.046, 4.498, 17.319], [2.727, 9.162, 14.157], [1.189, 3.776, 16.748], [3.908, 1.241, 16.637], [3.742, 3.272, 15.769], [5.063, 6.329, 16.731], [7.919, 0.427, 15.956], [1.121, 8.73, 19.368], [6.577, 9.89, 14.111], [6.959, 9.037, 20.179], [8.429, 2.114, 11.989], [3.071, 0.985, 11.5], [9.608, 4.352, 12.517]]}, "run_times": ["melt and quench of 2 cells with the learned potential PET-MAD, 64 runs (170 atoms): 2,102 to 7,234 s each on 4 vCPUs (AMD EPYC, Intel Xeon).", "r²SCAN relaxation, 128 runs (170 atoms): 391 to 4,549 s each on 16 vCPUs (AMD EPYC, Intel Xeon).", "HSE06 single point, 4 runs (170 atoms): 601 to 2,364 s each on 16 vCPUs (AMD EPYC, Intel Xeon)."]}